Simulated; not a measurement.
{"formula": "AlSb", "space_group": "P6_3mc", "property": "spin–orbit splittings at the band edges", "method": {"name": "r²SCAN with spin–orbit coupling", "program": "dft", "known_error": "In our tests on 11 semiconductors with no atom heavier than tellurium, r²SCAN's split-off energies were typically 5% under the measured ones (in Carrier and Wei, arXiv:cond-mat/0403409), while its gaps are usually too narrow, and its spin splittings have had only one test against measurement (Sakano et al., arXiv:1205.3005)."}, "notes": ["The bands, and so the gap, were made self-consistent with spin–orbit coupling, with no atom moved.", "The remaining notes are on the crystal's structure and ground state.", "The gap in r²SCAN+rVV10 is typically 20 to 30% too narrow, by our tests.", "With spin–orbit coupling a gap in r²SCAN+rVV10 is usually too narrow, so it needn't be nearer the real one than the gap without."], "structure": {"cell": {"a": 4.34, "c": 7.156}, "sites": [["Al", "2b", "1/3", "2/3", 0], ["Sb", "2b", "1/3", "2/3", 0.3736]], "relaxed_in": "r²SCAN+rVV10", "starting_structure": "a calculated one from the Materials Project"}, "values": {"r²SCAN_gap_without_the_coupling_eV": 1.43, "r²SCAN_gap_with_the_coupling_eV": 1.21, "valence_top_at": "Γ", "conduction_bottom_at": "M", "valence_split_off_energy_eV": 0.67, "valence_spin_splitting_meV": 0, "valence_spin_splitting_coefficient_α_eV_Å": "under 0.05", "conduction_spin_splitting_meV": 2, "conduction_spin_splitting_coefficient_α_eV_Å": 0.28}, "measured": ["Measured on AlSb (zincblende, F-43m): band gap 1.6 eV (0 K).", "Measured on AlSb (zincblende, F-43m): band gap 1.58 eV (300 K).", "Measured on AlSb (zincblende, F-43m): band gap 1.62 eV."], "ground_state": {"method": "r²SCAN+rVV10", "program": "dft", "energy_above_hull_meV_per_atom": 8, "magnetic_order": "none"}, "notes_on_the_results": {"notes": ["Without the coupling, the valence edge at Γ has three levels within 184 meV. With it, the second pair of levels there lies 121 meV lower than the first, and the third 752 meV lower. That fits one threefold level which the crystal field has split, with a split-off energy of 674 meV, though the levels' orbitals weren't examined.", "Without the coupling, the conduction edge isn't a threefold level that lies clear of the other bands, so it gets no split-off energy.", "Spins at the valence edge: the band's two branches lie within 1 meV of each other. Near Γ they have no splitting that is linear in k, or one with a coefficient under 0.05 eV Å.", "Spins at the conduction edge: the band's two branches lie 2.1 meV apart. The edge lies 0.004 Å⁻¹ from M, where time reversal makes them meet, and under 1 meV lower than the band there. Near M they part by 2αk, with a linear coefficient α of 0.28 eV Å along [0 1 0] and next to nothing across it. The spins keep mostly to one axis, along [2 1 0]. Their component along it makes up 97% of their squared length, with each direction of k weighted by its splitting squared. By the same measure, Rashba's pattern makes up 67%. The points that are equivalent to it, or nearly, have other axes, and over them all the share is 50%.", "The remaining notes are on the crystal's structure and ground state.", "The crystal lies 8 meV per atom above another structure of this formula, a measured one (COD 9008832) in space group F-43m."]}, "run_times": {"this_property": ["r²SCAN single point, 2 runs (4 atoms): 3 s (108 k-points) and 6 s (486 k-points) on 4 vCPUs (AMD EPYC).", "r²SCAN single point with band energies, 2 runs (4 atoms, 108 k-points): 5 s (bands at 23 k-points) and 6 s (bands at 64 k-points) on 4 vCPUs (AMD EPYC).", "r²SCAN+SOC single point with band energies (4 atoms, 108 k-points, with a search for the band edges over many further k-points): 22 s on 16 vCPUs (AMD EPYC).", "Together these used 7.2 vCPU-minutes."]}}